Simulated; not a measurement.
{"formula": "Mn4SiO7", "space_group": "P6_3", "property": "lattice thermal conductivity", "of": {"temperature_K": 300}, "method": {"name": "the phonons' Boltzmann equation with three-phonon, four-phonon and isotope scattering but none by spins, and wave-like tunnelling between branches, on forces from r²SCAN+U", "program": "The DFT code, phono3py 4.13 and FourPhonon 1.3, with our own scripts for the force constants", "known_error": "In our test of r²SCAN near 300 K on 44 crystals that are bonded in three dimensions, it lay typically 13% above single crystals' measured values and 50% above polycrystals', and one in ten was off by a factor of 2. None of those was a metal or a magnet, or held hydrogen."}, "notes": ["The crystal is taken as perfectly ordered, and any mixing of its elements on one kind of site, as in a solid solution, would usually lower the conductivity, and greatly if their masses differ widely.", "The conductivity is a mean over directions, for the perfect lattice as it is at 0 K, whether or not that survives to this temperature.", "The force constants were fitted to the forces in 58 randomly displaced supercells, with Born charges found by perturbation theory with PBEsol+U, on the crystal as relaxed in that, with a U of 3.9 eV on Mn.", "The forces are those of the antiferromagnetic state that was calculated, at 0 K. Heat that the spins carry is left out, and so is their scattering of phonons. That scattering would lower the lattice's part, above all where the spins are disordered. In our test at 300 K, MnF₂, MnO and MnTe, and NiO and Fe₂O₃ with a U, came out at 0.7 to 1.4 times their measured conductivities, but Cr₂O₃ at 3.4 times.", "The strongest bonds set the cubic forces' share, which says little of a loosely held atom.", "The carriers' medians are weighted by the heat that each mode carries, and that of the free path needn't be the product of the other two. These medians follow whichever modes still carry the heat, so more scattering can raise them.", "The carriers' speed along a direction is only its part that way, and the figures that name no direction are of the mean.", "Branches are counted from the lowest at each wavevector.", "The phonons' mesh has 225 wavevectors, and a listed mode's share of the heat is that of all its equivalent wavevectors together. The modes nearest Γ also stand for the longer waves that the mesh misses, so their shares, and those of the lowest frequencies, depend on the mesh.", "Tunnelling between branches is in the conductivity, and is left out of the shares of the heat and of the medians.", "An element's sites are numbered in the order in which the structure lists them.", "The heat capacity and the diffusivity too are the vibrations' alone.", "Wavevectors q are in the reciprocal axes of the conventional cell.", "The remaining notes are on the crystal's structure and ground state.", "In our tests on oxides, the gap in r²SCAN with a U missed measured ones by 0.5 eV on average, and was about as often too wide as too narrow.", "r²SCAN+U can choose the wrong magnetic order, or give one to a crystal that really has none."], "values": {"conductivity_W_per_m_K": 4.3, "conductivity_by_axis_W_per_m_K": {"a": 3.1, "b": 3.1, "c": 6.6}, "isotopically_pure_conductivity_W_per_m_K": 4.3, "conductivity_in_100_nm_grains_W_per_m_K": 3.2, "conductivity_by_axis_within_one_100_nm_grain_W_per_m_K": {"a": 2.2, "b": 2.2, "c": 5.3}, "frequency_below_which_heat_is_carried_in_100_nm_grains_cm-1": {"50%": 81, "90%": 261}, "percent_of_heat_by_the_lowest_three_branches_in_100_nm_grains": 63, "lattice_thermal_diffusivity_mm2_per_s": 1.6, "isochoric_heat_capacity_MJ_per_m3_K": 2.73, "heat_carriers": {"median_free_path_nm": 23, "median_speed_km_per_s": 3.3, "median_lifetime_ps": 5.5, "percent_of_heat_capacity_that_carries_half_the_heat": 0.69}, "heat_carriers_along_the_best_direction": {"median_speed_km_per_s": 2.6, "median_lifetime_ps": 3.4, "percent_of_heat_capacity_that_carries_half_the_heat": 1.2}, "heat_carriers_along_the_worst_direction": {"median_speed_km_per_s": 2.4, "median_lifetime_ps": 11, "percent_of_heat_capacity_that_carries_half_the_heat": 0.16}, "frequency_below_which_heat_is_carried_cm-1": {"50%": 66, "90%": 219}, "percent_of_heat_by_frequency_cm-1": {"0 to 50": 27, "50 to 100": 43, "100 to 150": 12, "150 to 200": 5, "200 to 250": 5, "250 to 300": 2, "300 to 350": 1, "over 350": 5}, "percent_of_heat_by_branch": {"1": 21, "2": 28, "3": 24, "4": 3, "5": 3, "6": 2, "7 to 72": 20}, "modes_that_carry_the_most_heat": [{"branch": 2, "at": "q = (1/5, 0, 1/9)", "equivalent_wavevectors": 12, "frequency_cm-1": 48, "speed_km_per_s": 3.6, "lifetime_ps": 26, "percent_of_heat": 11.3}, {"branch": 3, "at": "q = (1/5, 0, 0)", "equivalent_wavevectors": 6, "frequency_cm-1": 61, "speed_km_per_s": 6.0, "lifetime_ps": 12, "percent_of_heat": 9.2}, {"branch": 3, "at": "q = (1/5, 0, 1/9)", "equivalent_wavevectors": 12, "frequency_cm-1": 81, "speed_km_per_s": 6.3, "lifetime_ps": 4.5, "percent_of_heat": 6.0}, {"branch": 1, "at": "q = (1/5, 0, 0)", "equivalent_wavevectors": 6, "frequency_cm-1": 31, "speed_km_per_s": 3.2, "lifetime_ps": 28, "percent_of_heat": 6.0}, {"branch": 3, "at": "q = (0, 0, 1/9)", "equivalent_wavevectors": 2, "frequency_cm-1": 61, "speed_km_per_s": 7.5, "lifetime_ps": 19, "percent_of_heat": 6.0}, {"branch": 1, "at": "q = (1/5, 0, 1/9)", "equivalent_wavevectors": 12, "frequency_cm-1": 41, "speed_km_per_s": 3.2, "lifetime_ps": 11, "percent_of_heat": 3.8}, {"branch": 2, "at": "q = (1/5, 0, 0)", "equivalent_wavevectors": 6, "frequency_cm-1": 32, "speed_km_per_s": 3.3, "lifetime_ps": 12, "percent_of_heat": 2.7}, {"branch": 2, "at": "q = (1/5, 0, 2/9)", "equivalent_wavevectors": 12, "frequency_cm-1": 66, "speed_km_per_s": 3.3, "lifetime_ps": 7.5, "percent_of_heat": 2.1}], "heat_capacity_weighted_anharmonic_linewidth_percent_of_frequency": 2.6, "cubic_forces_at_classical_thermal_displacements_percent_of_harmonic": 15, "four_phonon_percent_of_heat_carrying_phonons_scattering": 7, "tunnelling_percent_of_conductivity": 12}, "structure": {"cell": {"a": 8.024, "c": 4.876}, "sites": [["Mn", "2a", 0, 0, 0], ["Mn", "6c", 0.113, 0.4077, 0.4913], ["Si", "2b", "1/3", "2/3", 0.9261], ["O", "2b", "1/3", "2/3", 0.2594], ["O", "6c", 0.0505, 0.8461, 0.2506], ["O", "6c", 0.1296, 0.6244, 0.7867]], "relaxed_in": "r²SCAN+U (U = 1.7 eV on Mn)", "starting_structure": "a calculated one from the Materials Project"}, "ground_state": {"method": "r²SCAN+U", "program": "dft", "energy_above_hull_meV_per_atom": 44, "magnetic_order": "antiferromagnetic"}, "notes_on_the_results": {"notes": ["The conductivity would be 7% higher without four-phonon scattering, and unchanged in the relaxation-time approximation.", "Our own correction for the longest sound waves, which phono3py's mesh samples poorly, gives 16% of the conductivity.", "The grains' walls are taken to scatter every phonon. The conductivity in grains includes 0.52 W/(m K) of tunnelling, which was calculated again with the walls' scattering added to the modes' widths. The values by axis within one grain include tunnelling.", "Tunnelling isn't calculated again for the mean values without four-phonon scattering and with one isotope of each element, but is held at 0.51 W/(m K).", "By the fitted force constants, the lowest optical mode at Γ is 104 cm⁻¹, moving the atoms mostly along c, with 55% of its kinetic energy on Mn (40% on Mn1 and 15% on Mn2) and 41% on O (33% on O2); and the lowest mode of the waves that double the cell, at M, is 70 cm⁻¹, moving the atoms mostly along c, with 65% of its kinetic energy on Mn (38% on Mn1 and 27% on Mn2) and 33% on O (28% on O2). A mode can be low because its atoms are heavy, so these shares needn't show which atom is held most loosely.", "A separate calculation of its harmonic spectrum, by frozen waves, found no imaginary mode at its own wavevectors."]}, "run_times": {"this_property": ["Drawing of randomly displaced supercells: 3 s on 4 vCPUs (AMD EPYC).", "r²SCAN+U single point, 62 runs (spin-polarised): from 14 s (72 atoms, 2×2×2 k-mesh) to 3.4 min (120 atoms, 8 k-points) on 16 vCPUs, summing to 63 min.", "PBEsol+U single point (24 atoms, 45 k-points, spin-polarised): 46 s on 4 vCPUs (Intel Xeon).", "PBEsol+U single point (24 atoms, 200 k-points, spin-polarised): 46 s on 16 vCPUs (Intel Xeon).", "PBEsol+U relaxation (24 atoms, 45 k-points, spin-polarised, 5 steps): 22 s on 16 vCPUs (Intel Xeon).", "PBEsol+U single point with band energies, 3 runs (24 atoms, 200 k-points, spin-polarised): from 48 s (bands at 70 k-points) to 89 s (bands at 126 k-points) on 16 vCPUs (Intel Xeon), summing to 3.6 min.", "PBEsol+U DFPT permittivity and Born charges with their ground state (24 atoms, 96 k-points, further k-points of its own for the field's response, spin-polarised): 2.4 min on 16 vCPUs (Intel Xeon).", "phono3py and FourPhonon, phonon Boltzmann transport with three-phonon scattering and randomly sampled four-phonon processes, after a fit of force constants to given forces (24 atoms, 225 three-phonon q-points): 2.9 min on 16 vCPUs (Intel Xeon).", "Together these used 20 vCPU-hours."]}}